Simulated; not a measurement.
{"formula": "CaRuO4F", "space_group": "C2/m", "property": "orbital make-up of the electronic states", "method": {"name": "r²SCAN, with Löwdin's projections of the states", "program": "our DFT code", "known_error": "In our tests on 61 crystals, our DFT code and VASP agreed within 0.05 eV on a centre and 1 point on a share nine times in ten, but another choice of orbitals often changes a share by 10 to 60% of itself, and typically moves a centre by 0.1 eV, or by 0.3 for an early metal's d and 0.7 for a metal's p."}, "notes": ["Our DFT code projects the states on free atoms' orbitals, made orthogonal by Löwdin's method, and our own script averages over energy, so counts and shares are approximate.", "A shell's centre is the mean energy of the middle 80% of its filled states, over all its element's atoms, and its marks are the means around their 10% and 90% points. Its count includes its share of the bonds, so a formally empty shell has one too.", "What a shell has below the lowest energy that is counted, as in the 2s bands of N, O and F, is left out, so its count can be short.", "Energies are from the valence-band top, and states are counted down to −12 eV. A shell may have gaps between its marks, so its centre is a mean and needn't be a level. Weight in a distant band can pull a mark far out, and the centre too.", "The shares of the highest filled and the lowest empty state are means over any states that are degenerate with them. Those within 0.3 eV can differ, since a flatter band nearby can outweigh that state.", "The rest of the states lies in shells that aren't named, such as most elements' outer s, or in no orbital, as between the atoms. Most metals' empty p shells aren't projected on, so their neighbours' counts and shares take in part of that weight.", "The empty d shell of Ca is projected on for the shares, and not for the counts.", "The d shell of Ca is wide enough to take in part of the neighbours' states, so its weight in the filled states can be too high.", "The remaining notes are on the crystal's structure and ground state.", "r²SCAN can choose the wrong magnetic order, or give one to a crystal that really has none."], "caution": "The crystal's structure or ground state is in some doubt; see the notes after the results.", "values": {"filled_shells": {"Ru 4d": {"electrons_per_atom": 5.2, "centre_eV": -6.76, "lower_mark_eV": -7.3, "upper_mark_eV": -3.8}, "O 2p": {"electrons_per_atom": 4.7, "centre_eV": -4.04, "lower_mark_eV": -7.0, "upper_mark_eV": -2.3}, "F 2p": {"electrons_per_atom": 5.8, "centre_eV": -2.49, "lower_mark_eV": -3.2, "upper_mark_eV": -2.0}}, "shares_within_0.3_eV_of_the_valence_band_top_percent": {"O 2p": 57, "Ru 4d": 38, "Ca 3d": 1, "F 2p": 1, "the rest": 3}, "shares_within_0.3_eV_of_the_conduction_band_bottom_percent": {"O 2p": 58, "Ru 4d": 37, "Ca 3d": 2, "F 2p": 1, "the rest": 3}, "shares_of_the_highest_filled_state_percent": {"O 2p": 58, "Ru 4d": 37, "Ca 3d": 1, "F 2p": 1, "the rest": 3}, "shares_of_the_lowest_empty_state_percent": {"O 2p": 53, "Ru 4d": 38, "Ca 3d": 4, "F 2p": 3, "the rest": 2}}, "structure": {"cell": {"a": 9.287, "b": 7.473, "c": 6.97, "beta": 104.52}, "sites": [["Ca", "4i", 0.1861, 0, 0.1093], ["Ru", "4i", 0.3532, 0, 0.7193], ["O", "4i", 0.2385, 0, 0.4872], ["O", "4i", 0.4596, 0, 0.2606], ["O", "8j", 0.187, 0.3191, 0.146], ["F", "4i", 0.0294, 0, 0.8221]], "relaxed_in": "r²SCAN", "starting_structure": "a calculated one from the Alexandria database"}, "ground_state": {"method": "r²SCAN", "program": "our DFT code", "energy_above_hull_meV_per_atom": 152, "magnetic_order": "antiferromagnetic"}, "notes_on_the_results": {"notes": ["The remaining notes are on the crystal's structure and ground state.", "Against the structure on which the magnetic orders were first compared, the lowest one's relaxation strains the crystal by up to 1.8% and shifts atoms by up to 0.10 Å.", "Without a U, the gap in r²SCAN of a compound with moments on an open d shell can be several times too narrow.", "The ground state leaves out spin–orbit coupling, which is strong on Ru, and can change or remove the moments, and with them the order and any gap."]}, "run_times": {"this_property": ["Our DFT code, r²SCAN single point with density of states, 2 runs (14 atoms, 5×5×5 k-mesh, 900-point k-mesh for the density of states, spin-polarised): 1.8 to 2.1 min each on 16 vCPUs (AMD EPYC).", "Of these, the runs added for the analysis of the shells (methods run: r²SCAN) used 33 vCPU-minutes.", "Of these, the runs added for the analysis of the band edges (methods run: r²SCAN) used 29 vCPU-minutes.", "A calculation may also rest on runs that weren't added for it."]}}